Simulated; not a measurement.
{"formula": "C12H14Br2N2O4Zn", "space_group": "P-1", "property": "spin–orbit splittings at the band edges", "method": {"name": "r²SCAN with spin–orbit coupling", "program": "dft", "known_error": "In our tests on 11 semiconductors with no atom heavier than tellurium, r²SCAN's split-off energies were typically 5% under the measured ones (in Carrier and Wei, arXiv:cond-mat/0403409), while its gaps are usually too narrow, and its spin splittings have had only one test against measurement (Sakano et al., arXiv:1205.3005)."}, "notes": ["The bands, and so the gap, were made self-consistent with spin–orbit coupling, with no atom moved.", "The crystal has an inversion, which with time reversal keeps every level twofold, so no band's spins are split.", "The remaining notes are on the crystal's structure and ground state.", "In a crystal of molecules, the gap in r²SCAN+rVV10 was typically 35 to 45% narrower than by G₀W₀ in our tests."], "caution": "The crystal's structure or ground state is in some doubt; see the notes after the results.", "structure": {"cell": {"a": 7.123, "b": 8.049, "c": 14.244, "alpha": 72.4, "beta": 73.86, "gamma": 81.56}, "sites": [["N", "2i", 0.1173, 0.289, 0.3803], ["N", "2i", 0.2116, 0.6048, 0.0803], ["H", "2i", 0.0366, 0.053, 0.0786], ["H", "2i", 0.1447, 0.3126, 0.5161], ["H", "2i", 0.1186, 0.2351, 0.9708], ["H", "2i", 0.1019, 0.2536, 0.2448], ["H", "2i", 0.1774, 0.6059, 0.9405], ["H", "2i", 0.1957, 0.6598, 0.3983], ["H", "2i", 0.286, 0.0041, 0.5689], ["H", "2i", 0.2334, -0.0538, 0.2855], ["H", "2i", 0.2349, 0.0225, 0.9747], ["H", "2i", 0.2622, 0.6047, 0.2161], ["H", "2i", 0.3949, 0.5404, 0.4475], ["H", "2i", 0.4778, 0.7657, 0.8442], ["H", "2i", 0.4332, 0.2378, 0.867], ["H", "2i", 0.4442, 0.7079, 0.3317], ["Zn", "2i", 0.122, 0.4587, 0.7397], ["C", "2i", 0.17, 0.2237, 0.4694], ["C", "2i", 0.1435, 0.1906, 0.3155], ["C", "2i", 0.1622, 0.1115, 0.0205], ["C", "2i", 0.2476, 0.0553, 0.4966], ["C", "2i", 0.2192, 0.02, 0.3394], ["C", "2i", 0.2694, 0.6467, 0.9774], ["C", "2i", 0.2708, -0.0515, 0.432], ["C", "2i", 0.3169, 0.6471, 0.1342], ["C", "2i", 0.3421, 0.6674, 0.4061], ["C", "2i", 0.4354, 0.7336, 0.9263], ["C", "2i", 0.4516, 0.2223, 0.0197], ["C", "2i", 0.486, 0.7335, 0.0863], ["O", "2i", 0.0506, 0.517, 0.126], ["O", "2i", 0.0444, 0.4551, 0.3579], ["O", "2i", 0.3387, 0.7839, 0.4651], ["O", "2i", 0.2896, 0.1409, 0.0751], ["Br", "2i", 0.1802, 0.1599, 0.7458], ["Br", "2i", 0.3628, 0.6481, 0.7129]], "relaxed_in": "r²SCAN+rVV10", "starting_structure": "a measured one from the Crystallography Open Database"}, "values": {"r²SCAN_gap_without_the_coupling_eV": 3.31, "r²SCAN_gap_with_the_coupling_eV": 3.31, "valence_top_at": "Γ", "conduction_bottom_at": "Γ", "valence_spin_splitting_meV": 0, "valence_spin_splitting_coefficient_α_eV_Å": 0, "conduction_spin_splitting_meV": 0, "conduction_spin_splitting_coefficient_α_eV_Å": 0}, "ground_state": {"method": "r²SCAN+rVV10", "program": "dft", "energy_above_hull_meV_per_atom": 327, "magnetic_order": "none"}, "notes_on_the_results": {"notes": ["Without the coupling, neither edge is a threefold level that lies clear of the other bands, so no split-off energy is given.", "The remaining notes are on the crystal's structure and ground state.", "The crystal's relaxation moved far from the starting structure.", "Its volume ends 9% smaller than in the measured structure from which it began. The calculation leaves out thermal and zero-point expansion."]}, "run_times": {"this_property": ["r²SCAN single point, 2 runs (70 atoms): 16 s (18 k-points) and 27 s (72 k-points) on 16 vCPUs (Intel Xeon).", "r²SCAN single point with band energies, 2 runs (70 atoms, 18 k-points): 44 s (bands at 37 k-points) and 84 s (bands at 95 k-points) on 16 vCPUs (Intel Xeon).", "r²SCAN+SOC single point with band energies (70 atoms, 18 k-points, with a search for the band edges over many further k-points): 53 s on 16 vCPUs (Intel Xeon).", "Together these used 60 vCPU-minutes."]}}